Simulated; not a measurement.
{"formula": "Zr8Co2Ru", "space_group": "C2/m", "property": "Mössbauer parameters", "of": {"nucleus": "99Ru"}, "method": {"name": "r²SCAN", "program": "dft", "known_error": "In our tests its isomer shifts missed 11 measured ones by 0.06 mm/s on average, of a range of 1.9."}, "notes": ["The parameters are for atoms at rest. Velocities are for the γ ray of 89.4 keV. The coupling is eQVzz, for the excited level's tabulated quadrupole moment Q of +231 mb (Stone, IAEA, INDC(NDS)-0833, 2021).", "The isomer shift is against Ru metal, from the density at the nucleus by a straight line that is fitted to the measured shifts of 11 sites. Four of those are complex ions, which we calculated in salts of our own choice. We haven't compared this nucleus's calculated couplings with measured ones.", "The remaining notes are on the crystal's structure and ground state.", "r²SCAN puts the magnetic metals Cr, Fe and Co too low in energy beside many of their compounds, so one that has been made can seem unstable, most of all where that element is among its competing phases."], "values": {"sites": {"Ru": {"isomer_shift_mm_per_s": 0.22, "quadrupole_coupling_mm_per_s": -0.24, "Vzz_1e21_V_per_m2": -3.14, "asymmetry": 0.38, "Vzz_axis": "at 88° to its shortest bond (to Zr)"}}}, "structure": {"cell": {"a": 16.52, "b": 4.658, "c": 6.002, "beta": 109.86}, "sites": [["Zr", "4i", 0.0922, 0, 0.4763], ["Zr", "4i", 0.1766, 0, 0.0116], ["Zr", "4i", 0.3017, 0, 0.6554], ["Zr", "4i", 0.4682, 0, 0.2204], ["Co", "4i", 0.3296, 0, 0.2618], ["Ru", "2a", 0, 0, 0]], "relaxed_in": "r²SCAN", "starting_structure": "a calculated one from the Alexandria database"}, "ground_state": {"method": "r²SCAN", "program": "dft", "energy_above_hull_meV_per_atom": 73, "magnetic_order": "none"}, "notes_on_the_results": {"notes": ["By Löwdin's projections, Ru's d orbitals hold 7.48 electrons, and dxy + dx²−y² − (dxz + dyz)/2 − dz² is +0.02, with z along the axis of Vzz. These counts move charge from anions to cations, so they compare only between sites with like neighbours, and to about 0.03 electron. A positive imbalance makes Vzz more positive, but uneven p orbitals, which aren't counted, often outweigh it."]}, "run_times": {"this_property": ["r²SCAN single point with electric field gradients, 2 runs (11 atoms): 14 s (432 k-points) and 26 s (960 k-points) on 16 vCPUs (AMD EPYC).", "r²SCAN single point (11 atoms, 432 k-points): 21 s on 16 vCPUs (AMD EPYC).", "Together these used 16 vCPU-minutes."]}}